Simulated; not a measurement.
{"formula": "Mg3WN4", "space_group": "Pmn2_1", "property": "lattice thermal conductivity", "of": {"temperature_K": 300}, "method": {"name": "the phonons' Boltzmann equation with three-phonon, four-phonon and isotope scattering, and wave-like tunnelling between branches, on forces from r²SCAN", "program": "The DFT code, phono3py 4.13 and FourPhonon 1.3, with our own scripts for the force constants", "known_error": "In our test of r²SCAN near 300 K on 44 crystals that are bonded in three dimensions, it lay typically 13% above single crystals' measured values and 50% above polycrystals', and one in ten was off by a factor of 2."}, "notes": ["The crystal is taken as perfectly ordered, and any mixing of its elements on one kind of site, as in a solid solution, would usually lower the conductivity, and greatly if their masses differ widely.", "The conductivity is a mean over directions, for the perfect lattice as it is at 0 K, whether or not that survives to this temperature.", "The force constants were fitted to the forces in 86 randomly displaced supercells, with Born charges found by perturbation theory with r²SCAN.", "The strongest bonds set the cubic forces' share, which says little of a loosely held atom.", "The carriers' medians are weighted by the heat that each mode carries, and that of the free path needn't be the product of the other two. These medians follow whichever modes still carry the heat, so more scattering can raise them.", "Branches are counted from the lowest at each wavevector.", "The phonons' mesh has 441 wavevectors, and a listed mode's share of the heat is that of all its equivalent wavevectors together. The modes nearest Γ also stand for the longer waves that the mesh misses, so their shares, and those of the lowest frequencies, depend on the mesh.", "Tunnelling between branches is in the conductivity, and is left out of the shares of the heat and of the medians.", "The grains' walls are taken to scatter every phonon. The values by axis within one grain have the bulk crystal's tunnelling.", "An element's sites are numbered in the order in which the structure lists them.", "Wavevectors q are in the reciprocal axes of the conventional cell.", "The values leave out spin–orbit coupling.", "The remaining notes are on the crystal's structure and ground state.", "The gap in r²SCAN is typically 20 to 30% too narrow, by our tests."], "values": {"conductivity_W_per_m_K": 37, "conductivity_by_axis_W_per_m_K": {"a": 39, "b": 32, "c": 42}, "isotopically_pure_conductivity_W_per_m_K": 39, "conductivity_in_100_nm_grains_W_per_m_K": 15, "conductivity_by_axis_within_one_100_nm_grain_W_per_m_K": {"a": 15, "b": 10, "c": 19}, "frequency_below_which_heat_is_carried_in_100_nm_grains_cm-1": {"50%": 107, "90%": 276}, "percent_of_heat_by_the_lowest_three_branches_in_100_nm_grains": 58, "lattice_thermal_diffusivity_mm2_per_s": 16, "isochoric_heat_capacity_MJ_per_m3_K": 2.27, "heat_carriers": {"median_free_path_nm": 210, "median_speed_km_per_s": 3.4, "median_lifetime_ps": 56, "percent_of_heat_capacity_that_carries_half_the_heat": 1.1}, "frequency_below_which_heat_is_carried_cm-1": {"50%": 69, "90%": 197}, "percent_of_heat_by_frequency_cm-1": {"0 to 50": 29, "50 to 100": 41, "100 to 150": 17, "150 to 200": 3, "200 to 250": 4, "250 to 300": 3, "over 300": 3}, "percent_of_heat_by_branch": {"1": 27, "2": 32, "3": 21, "4": 4, "5": 2, "6": 1, "7 to 48": 12}, "modes_that_carry_the_most_heat": [{"branch": 2, "at": "q = (0, 1/7, 0)", "equivalent_wavevectors": 2, "frequency_cm-1": 31, "speed_km_per_s": 3.7, "lifetime_ps": 310, "percent_of_heat": 2.3}, {"branch": 2, "at": "q = (0, 0, 1/9)", "equivalent_wavevectors": 2, "frequency_cm-1": 27, "speed_km_per_s": 3.7, "lifetime_ps": 380, "percent_of_heat": 2.2}, {"branch": 2, "at": "q = (1/7, 1/7, 1/9)", "equivalent_wavevectors": 8, "frequency_cm-1": 46, "speed_km_per_s": 3.5, "lifetime_ps": 120, "percent_of_heat": 2.2}, {"branch": 3, "at": "q = (1/7, 0, 0)", "equivalent_wavevectors": 2, "frequency_cm-1": 48, "speed_km_per_s": 6.4, "lifetime_ps": 120, "percent_of_heat": 2.1}, {"branch": 2, "at": "q = (1/7, 0, 0)", "equivalent_wavevectors": 2, "frequency_cm-1": 28, "speed_km_per_s": 4.0, "lifetime_ps": 300, "percent_of_heat": 2.1}, {"branch": 3, "at": "q = (1/7, 0, 1/9)", "equivalent_wavevectors": 4, "frequency_cm-1": 64, "speed_km_per_s": 6.2, "lifetime_ps": 71, "percent_of_heat": 2.1}, {"branch": 1, "at": "q = (0, 1/7, 0)", "equivalent_wavevectors": 2, "frequency_cm-1": 28, "speed_km_per_s": 3.3, "lifetime_ps": 360, "percent_of_heat": 2.1}, {"branch": 3, "at": "q = (1/7, 1/7, 1/9)", "equivalent_wavevectors": 8, "frequency_cm-1": 83, "speed_km_per_s": 5.8, "lifetime_ps": 41, "percent_of_heat": 2.0}], "heat_capacity_weighted_anharmonic_linewidth_percent_of_frequency": 0.65, "cubic_forces_at_classical_thermal_displacements_percent_of_harmonic": 15, "four_phonon_percent_of_heat_carrying_phonons_scattering": 2, "tunnelling_percent_of_conductivity": 1}, "structure": {"cell": {"a": 6.734, "b": 5.821, "c": 5.243}, "sites": [["Mg", "2a", 0, 0.1622, 0], ["Mg", "4b", 0.2477, 0.3312, 0.4994], ["W", "2a", 0, 0.8295, 0.4911], ["N", "2a", 0, 0.1361, 0.5978], ["N", "2a", 0, 0.8271, 0.1378], ["N", "4b", 0.2308, 0.6772, 0.5986]], "relaxed_in": "r²SCAN", "starting_structure": "a calculated one from the Open Quantum Materials Database"}, "ground_state": {"method": "r²SCAN", "program": "dft", "energy_above_hull_meV_per_atom": 0, "magnetic_order": "none"}, "notes_on_the_results": {"notes": ["The conductivity would be 2% higher without four-phonon scattering, and 1% lower in the relaxation-time approximation.", "Our own correction for the longest sound waves, which phono3py's mesh samples poorly, gives 15% of the conductivity.", "By the fitted force constants, the lowest optical mode at Γ is 123 cm⁻¹, moving the atoms mostly along a, with 75% of its kinetic energy on W, 14% on N (13% on N3) and 12% on Mg; and the lowest mode of the waves that double the cell, at q = (0, 1/2, 0), is 75 cm⁻¹, moving the atoms mostly along a, with 64% of its kinetic energy on W, 20% on Mg (11% on Mg2) and 17% on N.", "A separate calculation of its harmonic spectrum, by frozen waves, found no imaginary mode at its own wavevectors."]}, "run_times": {"this_property": ["Drawing of randomly displaced supercells: 1 s on 4 vCPUs (AMD EPYC).", "r²SCAN single point, 89 runs: from 10 s (48 atoms, 6 k-points) to 83 s (80 atoms, 4 k-points) on 4 vCPUs, summing to 41 min.", "r²SCAN single point (80 atoms, 4 k-points): 6 s on 16 vCPUs (AMD EPYC 9R45).", "r²SCAN DFPT permittivity and Born charges with their ground state (16 atoms, 48 k-points, further k-points of its own for the field's response): 14 s on 4 vCPUs (AMD EPYC 9R45).", "phono3py and FourPhonon, phonon Boltzmann transport with three-phonon scattering and randomly sampled four-phonon processes, after a fit of force constants to given forces (16 atoms, 441 three-phonon q-points): 3.9 min on 16 vCPUs (AMD EPYC).", "Together these used 3.8 vCPU-hours."]}}